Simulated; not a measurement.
{"formula": "Cr5Te6Se2", "space_group": "C2/m", "property": "orbital make-up of the electronic states", "method": {"name": "r²SCAN, with Löwdin's projections of the states", "program": "our DFT code", "known_error": "In our tests on 61 crystals, our DFT code and VASP agreed within 0.05 eV on a centre and 1 point on a share nine times in ten, but another choice of orbitals often changes a share by 10 to 60% of itself, and typically moves a centre by 0.1 eV, or by 0.3 for an early metal's d and 0.7 for a metal's p."}, "notes": ["Our DFT code projects the states on free atoms' orbitals, made orthogonal by Löwdin's method, and our own script averages over energy, so counts and shares are approximate.", "A shell's centre is the mean energy of the middle 80% of its filled states, over all its element's atoms, and its marks are the means around their 10% and 90% points. Its count includes its share of the bonds, so a formally empty shell has one too.", "Energies are from the Fermi level, and states are counted down to −17 eV. A shell may have gaps between its marks, so its centre is a mean and needn't be a level. Weight in a distant band can pull a mark far out, and the centre too.", "Densities of states are of both spins, and are converged to about 5%, except beside narrow peaks and in dips. Those at the Fermi level are averaged over about 0.1 eV, so beside a steep edge they take in its tail.", "The rest of the states lies in shells that aren't named, such as most elements' outer s, or in no orbital, as between the atoms. Most metals' empty p shells aren't projected on, so their neighbours' counts and shares take in part of that weight.", "These states are calculated without spin–orbit coupling, which would split Se 4p and Te 5p.", "The remaining notes are on the crystal's structure and ground state.", "Without a U, r²SCAN can turn an insulating sulfide or selenide with moments into a metal, as r²SCAN did GaV₄S₈ in our tests, though most such metals had no gap in HSE06 either.", "r²SCAN can give a metal moments that are too large, or that the real one lacks, and can choose the wrong order.", "r²SCAN's large moments on Cr made several metals' volumes over 5% too large in our tests."], "values": {"filled_shells": {"Cr 3d": {"electrons_per_atom": 4.9, "centre_eV": -2.04, "lower_mark_eV": -4.1, "upper_mark_eV": -0.8}, "Te 5s": {"electrons_per_atom": 1.8, "centre_eV": -11.07, "lower_mark_eV": -11.9, "upper_mark_eV": -8.5}, "Te 5p": {"electrons_per_atom": 4.4, "centre_eV": -2.67, "lower_mark_eV": -4.7, "upper_mark_eV": -0.7}, "Se 4p": {"electrons_per_atom": 4.6, "centre_eV": -2.77, "lower_mark_eV": -4.4, "upper_mark_eV": -0.9}}, "states_at_the_fermi_level_per_eV_per_atom": 0.3, "mean_states_per_eV_per_atom_in_ranges_from_the_fermi_level": {"−1.5 to 0 eV": 0.84, "−0.3 to 0 eV": 0.4, "0 to 0.3 eV": 0.2, "0 to 1.5 eV": 0.23}, "shares_at_the_fermi_level_percent": {"Te 5p": 57, "Cr 3d": 27, "Se 4p": 12, "Te 5s": 2, "the rest": 3}, "states_at_the_fermi_level_per_eV_per_atom_of_its_element": {"Cr 3d": 0.21, "Te 5s": 0.012, "Te 5p": 0.37, "Se 4p": 0.23}}, "structure": {"cell": {"a": 12.368, "b": 7.804, "c": 8.989, "beta": 131.72}, "sites": [["Cr", "2a", 0, 0, 0], ["Cr", "4h", 0, 0.2785, 0.5], ["Cr", "4i", 0.2717, 0, 0.0211], ["Te", "4i", 0.0225, 0, 0.3238], ["Te", "8j", 0.2097, 0.2484, 0.1729], ["Se", "4i", 0.4696, 0, 0.6678]], "relaxed_in": "r²SCAN", "starting_structure": "a calculated one from the Open Quantum Materials Database"}, "ground_state": {"method": "r²SCAN", "program": "our DFT code", "energy_above_hull_meV_per_atom": 10, "magnetic_order": "ferromagnetic"}, "notes_on_the_results": {"notes": ["Within 1.5 eV of the Fermi level the density of states, per eV and atom and averaged over about 0.1 eV, is highest (1.49) at −1.40 eV. Within 1.5 eV of the Fermi level it is lowest (0.14) at +0.30 eV."]}, "run_times": {"this_property": ["Our DFT code, r²SCAN single point with density of states (13 atoms, 6×6×6 k-mesh, 11×11×11 k-mesh for the density of states, spin-polarised): 3.1 min on 16 vCPUs (AMD EPYC)."]}}